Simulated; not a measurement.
{"material": "Ag₃Sb on InP(001)", "family": "metallic compounds on III–V and II–VI semiconductors", "design": {"semiconductor": "InP", "face": "(001)", "contact": "Ag3Sb"}, "name": "Ag₃Sb on InP(001)", "semiconductor": "InP", "semiconductor_face": "(001)", "contact": "Ag3Sb", "contact_structure": "relaxed from COD 1510041", "contact_space_group": "Pmmn", "spin": "none, so any magnetic order is left out", "terminating_element": null, "segregated_element": null, "method": "Periodic cells of alternating semiconductor and contact, each with two interfaces and its own orientation of the contact, which takes the strain. The learned potential PET-MAD chose each cell's endings and arrangement. Our DFT code then relaxed all but the semiconductor's middle in r²SCAN (PAW, 480 eV). A barrier joins r²SCAN's Fermi level to the bulk's HSE06 band edges through the electrostatic potential in that middle, with spin–orbit coupling in the valence edge. It and the interface energy are means of the cell's two interfaces. The interface energy is against the bulk semiconductor and the strained contact, whose strain energy is the learned potential's, at the chemical potentials given, which are in the middle of any range that is left free, and against the pure element for any added atoms. That with no reservoir has each cell at the potentials that favour it least, of those that the two crystals allow. A relaxation has settled once its forces are under 0.12 eV/Å and the next step promises under 0.03 eV, or once they are under 0.35 eV/Å and two steps have gained under 0.03 eV.", "check_against_measurements": {"summary": "This method failed its comparison with measurements on such contacts. Against 47 published barriers of cleanly laid contacts on III–V crystals, nearly all pure metals and two on an antimony-covered face, it was 0.30 eV off (root mean square), and 0.19 eV too low on average. The difference between two contacts on one crystal was 0.22 eV off, which is worse than the 0.17 eV of predicting none, though the difference between two semiconductors under one metal did beat that. These compounds, the ordered alloys and interface energies are unchecked. So these values are this method's, and aren't known to be a real contact's.", "properties": {}}, "notes": ["with one cell, the barrier is that of the arrangement found, and another search could give a different one", "every interface is clean and at 0 K; the search lets the outer 3 to 4 Å of each crystal mix, which for a reactive metal can take up most or all of the contact, as that may be only 11 Å thick", "the search is short and can miss the lowest arrangement, and the barriers have no image lowering or band bending", "the k-mesh is shifted to leave out the zone's centre, so states at a band's very edge aren't sampled; a negative barrier means that the Fermi level lies in the band, and its size is rough", "VASP supplied the band edges' small steps from the k-mesh to the true extrema, and the spin–orbit shift"], "electron_barrier_eV": 0.37, "hole_barrier_eV": 0.96, "hse06_band_gap_eV": 1.34, "interface_energy_J_per_m2": 0.59, "interface_energy_with_no_reservoir_J_per_m2": 0.78, "values_are": "means over the cells", "cells_without_a_result": 0, "barrier_standard_error_eV": 0.14, "barrier_standard_error_is": "from the 0.14 eV by which such a contact's cells usually scatter", "chemical_potentials_against_the_elements_eV": {"In": -0.38, "P": -0.38, "Ag": 0.04, "Sb": 0.04}, "cells": [{"contact_face": "(111)", "contact_strains_percent": [6.5, -2.8], "area_angstrom2": 104.6, "formula": "Ag47In54P48Sb18", "electron_barrier_eV": 0.37, "hole_barrier_eV": 0.96, "interface_energy_J_per_m2": 0.59, "rough_electron_barriers_at_the_semiconductors_upper_and_lower_faces_from_the_field_in_its_middle_eV": [0.27, 0.47], "k_mesh": [4, 2, 1], "largest_force_eV_per_angstrom": 0.057, "relaxation_settled": true, "thickest_mixed_layer_angstrom": 0.0, "contact_atoms": 65, "contact_atoms_over_3.6_angstrom_from_the_semiconductors": 46, "structure_from_the_learned_potential": {"lattice_angstrom": [[8.349, 0.0, 0.0], [0.0, 12.523, 0.0], [-2.068, 3.534, 38.598]], "species": ["Ag", "Ag", "Sb", "Sb", "Ag", "Ag", "Ag", "Ag", "Ag", "Ag", "Ag", "Ag", "Ag", "Ag", "Sb", "Sb", "Ag", "Sb", "Sb", "Ag", "In", "In", "In", "In", "In", "In", "P", "P", "P", "P", "P", "P", "In", "In", "In", "In", "In", "In", "P", "P", "P", "P", "P", "P", "In", "In", "In", "In", "In", "In", "P", "P", "P", "P", "P", "P", "In", "In", "In", "In", "In", "In", "P", "P", "P", "P", "P", "P", "In", "In", "In", "In", "In", "In", "P", "P", "P", "P", "P", "P", "In", "In", "In", "In", "In", "In", "P", "P", "P", "P", "P", "P", "In", "In", "In", "In", "In", "In", "P", "P", "P", "P", "P", "P", "In", "In", "In", "In", "In", "In", "P", "P", "P", "P", "P", "P", "In", "In", "In", "In", "In", "In", "Sb", "Sb", "Sb", "Sb", "Ag", "Ag", "Ag", "Ag", "Ag", "Ag", "Ag", "Ag", "Ag", "Ag", "Ag", "Sb", "Sb", "Ag", "Ag", "Ag", "Ag", "Ag", "Ag", "Ag", "Ag", "Sb", "Sb", "Ag", "Ag", "Ag", "Ag", "Sb", "Sb", "Ag", "Ag", "Ag", "Ag", "Ag", "Ag", "Ag", "Ag", "Sb", "Sb", "Ag", "Ag"], "cartesian_positions_angstrom": [[0.112, 3.431, -15.38], [4.24, 9.642, -14.965], [4.008, 6.667, -14.954], [8.24, 0.645, -14.76], [1.495, 10.464, -14.224], [5.974, 3.888, -14.056], [1.079, 7.478, -14.072], [5.295, 0.937, -14.014], [6.581, 10.891, -13.793], [2.243, 4.246, -13.727], [6.346, 7.629, -13.116], [2.44, 0.789, -13.122], [3.523, 8.235, -12.523], [8.345, 2.621, -12.578], [4.032, 10.976, -12.305], [8.272, 5.444, -12.439], [4.314, 5.555, -12.338], [8.342, 9.528, -11.99], [4.289, 2.733, -12.018], [8.277, 12.419, -11.916], [2.29, 6.23, -10.531], [6.143, 10.5, -10.346], [1.787, 2.056, -10.434], [6.071, 6.278, -10.383], [6.607, 2.144, -10.383], [2.066, 10.382, -10.227], [6.216, 8.364, -8.874], [2.066, 4.166, -8.944], [6.273, 0.065, -8.866], [2.076, 0.019, -8.855], [2.104, 8.235, -8.839], [6.319, 4.211, -8.854], [4.178, 12.538, -7.38], [4.17, 4.134, -7.451], [4.17, 8.304, -7.339], [-0.006, 12.537, -7.356], [0.036, 4.228, -7.38], [-0.018, 8.351, -7.403], [4.174, 2.092, -5.91], [4.174, 6.202, -5.91], [4.175, 10.431, -5.918], [0.004, 2.117, -5.912], [0.002, 6.29, -5.894], [-0.001, 10.434, -5.912], [6.262, 10.436, -4.428], [6.262, 2.087, -4.428], [6.262, 6.262, -4.428], [2.087, 10.436, -4.428], [2.087, 2.087, -4.428], [2.087, 6.262, -4.428], [6.262, 0.0, -2.952], [6.262, 4.174, -2.952], [6.262, 8.349, -2.952], [2.087, 0.0, -2.952], [2.087, 4.174, -2.952], [2.087, 8.349, -2.952], [0.0, 8.349, -1.476], [0.0, 12.524, -1.476], [0.0, 4.174, -1.476], [4.174, 8.349, -1.476], [4.174, 12.524, -1.476], [4.174, 4.174, -1.476], [0.0, 10.436, 0.0], [0.0, 2.087, 0.0], [0.0, 6.262, 0.0], [4.174, 10.436, 0.0], [4.174, 2.087, 0.0], [4.174, 6.262, 0.0], [2.087, 6.262, 1.476], [2.087, 10.436, 1.476], [2.087, 2.087, 1.476], [6.262, 6.262, 1.476], [6.262, 10.436, 1.476], [6.262, 2.087, 1.476], [2.087, 8.349, 2.952], [2.087, 0.0, 2.952], [2.087, 4.174, 2.952], [6.262, 8.349, 2.952], [6.262, 0.0, 2.952], [6.262, 4.174, 2.952], [4.174, 4.174, 4.428], [4.174, 8.349, 4.428], [4.174, 12.524, 4.428], [0.0, 4.174, 4.428], [0.0, 8.349, 4.428], [0.0, 0.0, 4.428], [4.165, 6.268, 5.907], [4.186, 10.427, 5.907], [4.172, 2.089, 5.886], [0.01, 6.267, 5.921], [-0.007, 10.426, 5.908], [0.004, 2.09, 5.903], [6.25, 2.082, 7.356], [6.253, 6.298, 7.379], [6.263, 10.416, 7.399], [2.099, 2.117, 7.37], [2.095, 6.274, 7.413], [2.088, 10.391, 7.369], [2.09, 12.509, 8.779], [6.225, 4.184, 8.806], [6.238, 0.002, 8.838], [2.111, 4.183, 8.885], [6.267, 8.346, 8.923], [2.127, 8.349, 8.928], [8.297, 4.191, 10.255], [0.023, 0.024, 10.239], [4.126, 12.477, 10.287], [0.022, 8.339, 10.398], [4.217, 4.185, 10.373], [4.201, 8.351, 10.459], [8.265, 2.109, 11.722], [4.067, 2.026, 11.759], [8.336, 10.512, 11.759], [0.073, 6.188, 11.83], [4.223, 6.246, 11.95], [4.235, 10.485, 11.922], [6.176, 1.623, 13.132], [1.965, 2.474, 13.192], [2.052, 10.61, 13.258], [6.372, 6.234, 13.362], [2.116, 5.722, 13.379], [6.359, 11.0, 13.352], [1.642, 8.244, 14.853], [5.715, 3.682, 15.116], [1.46, 0.271, 15.179], [7.083, 8.68, 15.147], [6.876, 0.298, 15.454], [2.689, 3.883, 15.407], [7.018, 5.958, 16.102], [0.03, 2.752, 16.189], [3.923, 1.036, 16.091], [3.171, 10.319, 16.292], [4.779, 7.789, 16.958], [0.221, 10.986, 16.991], [4.442, 4.884, 17.341], [5.925, 2.203, 17.586], [1.885, 8.129, 17.594], [1.26, 5.274, 17.536], [5.528, 11.597, 17.622], [2.576, 2.658, 18.064], [7.299, 8.669, 18.017], [2.528, 12.297, 18.331], [6.682, 6.027, 18.826], [3.85, 9.648, 19.089], [8.094, 3.342, 19.059], [3.588, 6.666, 19.338], [7.726, 0.439, 19.084], [0.979, 10.101, 19.631], [5.182, 3.822, 19.905], [4.797, 0.88, 19.848], [0.726, 7.193, 20.079], [6.146, 10.859, 20.464], [2.0, 4.51, 20.354], [5.799, 8.035, 20.662], [1.604, 1.494, 20.594], [3.158, 11.442, 21.269], [7.457, 4.986, 21.345], [3.006, 8.359, 21.658], [7.019, 2.076, 21.525], [4.094, 5.667, 22.069], [8.343, 12.086, 22.048], [3.812, 2.704, 22.19], [8.015, 9.19, 22.219], [1.293, 6.189, 22.734], [5.408, 0.008, 22.731], [5.165, 9.651, 23.18], [1.039, 3.297, 22.84]]}, "structure_relaxed_in_r2scan": {"lattice_angstrom": [[8.349, 0.0, 0.0], [0.0, 12.523, 0.0], [-1.989, 3.571, 38.687]], "species": ["Ag", "Ag", "Sb", "Sb", "Ag", "Ag", "Ag", "Ag", "Ag", "Ag", "Ag", "Ag", "Ag", "Ag", "Sb", "Sb", "Ag", "Sb", "Sb", "Ag", "In", "In", "In", "In", "In", "In", "P", "P", "P", "P", "P", "P", "In", "In", "In", "In", "In", "In", "P", "P", "P", "P", "P", "P", "In", "In", "In", "In", "In", "In", "P", "P", "P", "P", "P", "P", "In", "In", "In", "In", "In", "In", "P", "P", "P", "P", "P", "P", "In", "In", "In", "In", "In", "In", "P", "P", "P", "P", "P", "P", "In", "In", "In", "In", "In", "In", "P", "P", "P", "P", "P", "P", "In", "In", "In", "In", "In", "In", "P", "P", "P", "P", "P", "P", "In", "In", "In", "In", "In", "In", "P", "P", "P", "P", "P", "P", "In", "In", "In", "In", "In", "In", "Sb", "Sb", "Sb", "Sb", "Ag", "Ag", "Ag", "Ag", "Ag", "Ag", "Ag", "Ag", "Ag", "Ag", "Ag", "Sb", "Sb", "Ag", "Ag", "Ag", "Ag", "Ag", "Ag", "Ag", "Ag", "Sb", "Sb", "Ag", "Ag", "Ag", "Ag", "Sb", "Sb", "Ag", "Ag", "Ag", "Ag", "Ag", "Ag", "Ag", "Ag", "Sb", "Sb", "Ag", "Ag"], "cartesian_positions_angstrom": [[0.088, 3.419, -15.36], [4.227, 9.658, -14.967], [3.929, 6.637, -15.018], [8.229, 0.616, -14.772], [1.458, 10.477, -14.27], [5.975, 3.922, -14.117], [1.08, 7.452, -14.107], [5.24, 0.962, -14.143], [6.511, 10.958, -13.721], [2.26, 4.282, -13.787], [6.353, 7.58, -13.146], [2.451, 0.699, -13.132], [3.53, 8.176, -12.578], [8.394, 2.576, -12.548], [3.982, 10.897, -12.257], [8.26, 5.378, -12.521], [4.331, 5.552, -12.328], [8.336, 9.525, -12.027], [4.306, 2.726, -12.115], [8.284, 12.406, -11.904], [2.261, 6.279, -10.566], [6.169, 10.522, -10.366], [1.859, 2.087, -10.417], [6.115, 6.302, -10.399], [6.562, 2.16, -10.376], [2.023, 10.372, -10.203], [6.221, 8.388, -8.877], [2.076, 4.207, -8.941], [6.275, 0.077, -8.864], [2.078, 0.029, -8.854], [2.097, 8.242, -8.818], [6.331, 4.235, -8.852], [4.179, 12.541, -7.379], [4.18, 4.142, -7.458], [4.175, 8.308, -7.337], [-0.002, 12.546, -7.353], [0.051, 4.238, -7.376], [-0.023, 8.359, -7.401], [4.174, 2.099, -5.908], [4.176, 6.204, -5.901], [4.175, 10.436, -5.91], [0.004, 2.126, -5.903], [-0.0, 6.298, -5.885], [-0.001, 10.444, -5.906], [6.262, 10.436, -4.428], [6.262, 2.087, -4.428], [6.262, 6.262, -4.428], [2.087, 10.436, -4.428], [2.087, 2.087, -4.428], [2.087, 6.262, -4.428], [6.262, 0.0, -2.952], [6.262, 4.174, -2.952], [6.262, 8.349, -2.952], [2.087, 0.0, -2.952], [2.087, 4.174, -2.952], [2.087, 8.349, -2.952], [0.0, 8.349, -1.476], [0.0, 12.524, -1.476], [0.0, 4.174, -1.476], [4.174, 8.349, -1.476], [4.174, 12.524, -1.476], [4.174, 4.174, -1.476], [0.0, 10.436, 0.0], [0.0, 2.087, 0.0], [0.0, 6.262, 0.0], [4.174, 10.436, 0.0], [4.174, 2.087, 0.0], [4.174, 6.262, 0.0], [2.087, 6.262, 1.476], [2.087, 10.436, 1.476], [2.087, 2.087, 1.476], [6.262, 6.262, 1.476], [6.262, 10.436, 1.476], [6.262, 2.087, 1.476], [2.087, 8.349, 2.952], [2.087, 0.0, 2.952], [2.087, 4.174, 2.952], [6.262, 8.349, 2.952], [6.262, 0.0, 2.952], [6.262, 4.174, 2.952], [4.174, 4.174, 4.428], [4.174, 8.349, 4.428], [4.174, 12.524, 4.428], [0.0, 4.174, 4.428], [0.0, 8.349, 4.428], [0.0, 0.0, 4.428], [4.157, 6.271, 5.902], [4.176, 10.425, 5.906], [4.164, 2.09, 5.884], [0.0, 6.27, 5.92], [-0.017, 10.422, 5.908], [-0.004, 2.092, 5.905], [6.24, 2.082, 7.35], [6.241, 6.302, 7.368], [6.253, 10.41, 7.399], [2.094, 2.119, 7.364], [2.089, 6.275, 7.406], [2.079, 10.383, 7.36], [2.076, 12.506, 8.76], [6.208, 4.191, 8.791], [6.225, 0.002, 8.822], [2.102, 4.186, 8.872], [6.243, 8.34, 8.926], [2.109, 8.347, 8.928], [8.284, 4.195, 10.23], [0.011, 0.023, 10.22], [4.112, 12.465, 10.261], [0.002, 8.331, 10.391], [4.204, 4.2, 10.361], [4.177, 8.344, 10.466], [8.257, 2.115, 11.687], [4.062, 2.026, 11.709], [8.299, 10.515, 11.73], [0.042, 6.176, 11.82], [4.196, 6.234, 11.959], [4.197, 10.494, 11.911], [6.161, 1.679, 13.1], [1.967, 2.44, 13.148], [2.008, 10.632, 13.23], [6.35, 6.194, 13.363], [2.064, 5.755, 13.386], [6.322, 11.001, 13.326], [1.576, 8.302, 14.858], [5.696, 3.657, 15.124], [1.453, 0.308, 15.123], [7.042, 8.625, 15.04], [6.833, 0.297, 15.418], [2.665, 3.851, 15.382], [7.014, 5.922, 16.132], [-0.044, 2.791, 16.264], [3.878, 0.723, 16.249], [3.189, 10.333, 16.468], [4.922, 7.796, 17.085], [0.213, 11.151, 17.079], [4.37, 4.904, 17.347], [5.835, 2.137, 17.615], [2.078, 8.003, 17.551], [1.198, 5.23, 17.493], [5.663, 11.595, 17.712], [2.502, 2.638, 18.033], [7.563, 8.512, 17.867], [2.534, 12.269, 18.549], [6.621, 6.035, 18.862], [3.864, 9.597, 19.171], [8.041, 3.322, 19.129], [3.674, 6.662, 19.407], [7.704, 0.428, 19.303], [0.966, 10.053, 19.584], [5.152, 3.811, 19.925], [4.802, 0.864, 19.975], [0.814, 7.148, 20.023], [6.103, 10.894, 20.604], [1.976, 4.545, 20.352], [5.88, 8.079, 20.719], [1.627, 1.544, 20.654], [3.18, 11.37, 21.356], [7.448, 5.024, 21.376], [3.087, 8.368, 21.747], [7.059, 2.104, 21.631], [4.175, 5.736, 22.088], [8.406, 12.113, 22.152], [3.884, 2.765, 22.3], [8.07, 9.175, 22.234], [1.318, 6.227, 22.744], [5.386, 0.091, 22.83], [5.286, 9.672, 23.225], [1.097, 3.333, 22.869]]}}], "notes_on_the_results": {"notes": ["the search could add or remove atoms at the chemical potentials given, as if from a reservoir, and the interface energy includes what that gained; had the two crystals been their only source, with pure elements left over, the same cells would give 0.78 J/m², or less if those elements reacted in turn"]}, "run_times": ["structure search with the learned potential PET-MAD (167 atoms): 573 s on 16 vCPUs (Intel Xeon).", "r²SCAN relaxation in our DFT code (167 atoms): 316 s on 16 vCPUs (AMD EPYC).", "r²SCAN single point in our DFT code (167 atoms): 251 s on 60 vCPUs (AMD EPYC)."]}